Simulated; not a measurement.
{"formula": "Sr3WN4", "space_group": "Pmn2_1", "property": "point defect", "of": {"defect": "interstitial N"}, "method": {"name": "DD-RSH-CAM supercell at one k-point, with the atoms held where r²SCAN left them after a search in PBEsol, and corrected for its size", "program": "VASP 6.6.1, with our DFT code for the band gap and the permittivities, and pydefect 0.10.1 for the correction"}, "notes": ["Charges from +3 to −3 were calculated, in a supercell of 64 atoms whose images lie 11.4 Å apart. There, at one mean-value k-point, away from Γ, VASP relaxed 25 defect structures with PBEsol, and then, with r²SCAN, the best at each charge that the defect held. A relaxation stops, often at its first step in the second functional, once it is predicted to gain under 4 meV more in the first or 8 meV in the second, and that gain is counted. One that runs out of steps may have up to 50 meV left. The size correction (after Kumagai and Oba) uses a static permittivity of 8.9 to 11.7 by axis.", "Each charge's spin was chosen at a k-point that splits degenerate levels, and in PBEsol unless another came close there, so a higher one may be the true one. Only its likeliest places were calculated, so a lower one may have been missed. Only the nearest neighbours are listed, so longer bonds may be left out.", "The remaining notes are on the crystal's structure and ground state.", "The gap in r²SCAN is typically 20 to 30% too narrow, by our tests."], "caution": "Some of these results are doubtful; see the notes after them.", "values": {"host_band_gap_eV": 3.81, "stable_charges": [1, 0, -1], "transition_levels": [{"charges": "+1/0", "above_valence_band_eV": 1.37, "below_conduction_band_eV": 2.45}, {"charges": "0/-1", "above_valence_band_eV": 2.6, "below_conduction_band_eV": 1.21}]}, "structure": {"cell": {"a": 7.922, "b": 6.885, "c": 5.69}, "sites": [["Sr", "2a", 0, 0.1437, 0], ["Sr", "4b", 0.2433, 0.3255, 0.4989], ["W", "2a", 0, 0.821, 0.4662], ["N", "2a", 0, 0.0878, 0.5459], ["N", "2a", 0, 0.8161, 0.142], ["N", "4b", 0.2023, 0.692, 0.5525]], "relaxed_in": "r²SCAN", "starting_structure": "a calculated one from the Open Quantum Materials Database"}, "ground_state": {"method": "r²SCAN", "program": "our DFT code", "energy_above_hull_meV_per_atom": 49, "magnetic_order": "none"}, "notes_on_the_results": {"notes": ["VASP then ran DD-RSH-CAM on six of the defect's structures and on the perfect cell, with the atoms held. Those are the states that were stable in r²SCAN or might become so, and the hybrid hasn't tested any other charge. The valence-band top is the perfect cell's highest level, moved by r²SCAN's step from its k-point to the true top, and the gap of 3.8 eV is DD-RSH-CAM's by our DFT code. These values leave out spin–orbit coupling, which hardly changes the ground state's gap. DD-RSH-CAM's share of exact exchange falls from 100% at short range to 22% at long range, which is the inverse of the crystal's electronic permittivity, and is half way between at 0.4 Å. Where a band edge is made of d levels whose shell isn't full, DD-RSH-CAM's gap can be far too wide: by 1 to 3 eV in the monoxides from MnO to NiO (Liu et al., 2020, J. Phys.: Condens. Matter 32, 015502). In our tests it is 0.7 eV too wide in TiO₂, whose shell is empty, and in LiCoO₂, whose cobalt has no moment, it is 6.5 eV where HSE06 gives 4.2.", "As the Fermi level rises through the gap, the defect's charge goes from +1 to 0, then −1. (+1/0) lies 1.37 eV above the valence-band top and 2.45 eV below the conduction-band bottom. (0/−1) lies 2.60 eV above the valence-band top and 1.21 eV below the conduction-band bottom.", "Counting from the valence-band top, the study from r²SCAN's energies, in HSE06's gap of 3.1 eV, has (+1/0) at 0.75 eV; (0/−1) at 1.85 eV. That puts (+1/0) 2.38 eV and (0/−1) 1.27 eV below HSE06's conduction-band bottom.", "At a charge of −1, it has 1 N at 1.55 Å. At a charge of 0, with one unpaired electron and 86% of the atoms' spin on two N, it has 1 N at 1.40 Å. At a charge of +1, with two unpaired electrons and 78% of the atoms' spin on three N, it has 1 N at 1.35 Å.", "At a charge of +1, DD-RSH-CAM leaves a force of 2.2 eV/Å, net of any in the perfect cell, on an atom, so that state might gain up to some tenths of an eV by relaxing.", "The remaining notes are on the crystal's structure and ground state.", "The crystal lies 49 meV per atom above another structure of this formula, one built by analogy with a form of Sr₃MoN₄, in space group C2/c."], "on_the_method": {"known_error": "This sort of defect wasn't checked systematically, but donors' levels deeper than 0.1 eV were 0.4 eV from measured ones on average, and anion vacancies' 0.2 eV."}}, "run_times": {"this_property": ["Our DFT code, r²SCAN DFPT permittivity and Born charges with their ground state (16 atoms, 48 k-points, further k-points of its own for the field's response): 66 s on 4 vCPUs (Intel Xeon).", "Our DFT code, RPA@r²SCAN dielectric matrix at one q-point with its ground state (16 atoms, 2 k-points, 1,295 empty bands, 150 eV screening cutoff): 27 s on 16 vCPUs (AMD EPYC).", "Our DFT code, DD-RSH-CAM single point (16 atoms, 36 k-points): 1.8 min on 16 vCPUs (Intel Xeon).", "Our DFT code, DD-RSH-CAM's screened stand-in single point with band energies (16 atoms, 36 k-points, bands at 1 k-point): 1.8 min on 16 vCPUs (Intel Xeon).", "Our DFT code, r²SCAN single point (16 atoms, 36 k-points): 10 s on 4 vCPUs (AMD EPYC).", "Our DFT code, HSE06 single point with band energies (16 atoms, 36 k-points, bands at 1 k-point): 65 s on 16 vCPUs (AMD EPYC).", "Our DFT code, r²SCAN single point with band energies (16 atoms, 90 k-points, bands at 4 k-points): 20 s on 4 vCPUs (AMD EPYC).", "Our DFT code, r²SCAN DFPT Γ-point phonons, permittivity and Born charges with their ground state (16 atoms, 48 k-points, further k-points of its own for the field's response): 57 s on 16 vCPUs (AMD EPYC).", "pydefect, finite-size charge corrections, 34 runs: 2 to 3 s each on 4 vCPUs (AMD EPYC), summing to 74 s.", "Its runs, timed or not, include those on the perfect crystal, and the semilocal search for the defect's structures."]}}